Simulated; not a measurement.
{"series": "Guests making the same hops into vacancies of amorphous Pd₈₀Si₂₀, in which only the guest changes", "guest": "Na", "host": "amorphous Pd₈₀Si₂₀", "what": "One Na atom on a site of Pd, hopping into a vacancy of that site's element beside it. A real glass needn't diffuse by vacancies, which can close up, above all when it's warm.", "method": "Plane-wave PAW DFT in our DFT code, in neutral cells at the host's own lattice, with a Gaussian smearing of 0.1 eV and no vibrational terms. r²SCAN relaxed the atoms to about 0.025 eV/Å, and ran climbing-image elastic bands to 0.06, at the one k-point (¼, ¼, ¼) and without the program's default test that a top has only one unstable direction. Its energies are single points with a search for lower electronic states, on a shifted 2×2×2 mesh, with a smooth cutoff centred on 510 eV, and are extrapolated to no smearing. PBEsol and RPBE have the same structures, scaled to the host's volume in that functional, with no relaxation or search of their own, so a very low barrier can come out negative. They start from r²SCAN's state, or for a foreign guest from V to Ni afresh, with a moment on it.", "search": "The learned potential PET-MAD-S 1.6 tried 24 random vacancies, each with up to three of its nearest like atoms. 17 stayed open at both ends of a hop with a barrier, and each took its easiest such hop. r²SCAN ran 12 of them for the host's own atom, and these are among those that it confirmed. So they aren't a fair sample of all its sites, and probably favour that atom over a guest. A guest starts from that atom's band. The potential also relaxed three bowed paths for it, and r²SCAN ran the lowest that went another way, if that was about as low. Other neighbours' hops, and the vacancy's way back round the guest, weren't tried.", "definitions": "The substitution energy is that of exchanging a host atom for the guest, with both elements as reservoirs. It and the binding count from any lower state to which the host relaxed once its atom was put back (host_settled_by_eV). A vacancy's formation energy is against its own element too. The binding is positive where the guest makes the vacancy cheaper to form. The barrier is the path's top over its start. The activation over the host's own atom is the guest's barrier, less that atom's on the same hop and less the binding. An element's reference is its crystal, relaxed in each functional: body-centred cubic Na; face-centred cubic Pd (μB an atom: 0.4 in r²SCAN, 0.2 in PBEsol, 0.4 in RPBE, though the real metal is no magnet). A rate is (kT/h) exp(−barrier/kT), with that prefactor assumed, for a guest that is already at the start. It ignores the hop back, and so is no rate of diffusion. Neighbours lie within 0.45 Å of the sum of the two covalent radii. Charges and volumes are Bader's, and are null where the program warned of unstable basins at or beside the guest, and for Be, whose charges proved erratic. Moments are Hirshfeld's, and in a host that is otherwise no magnet a small one on the cell alone may be an artefact. atoms_near lists those within 3.6 Å of the guest, by their x, y and z from it in Å. band is at the one k-point, and gives each image's distance of the guest from its start in Å, and its energy in eV. Of the other bands, an unfinished one was usually stopped as too high, so its top is no saddle, and one to no well ends under 0.05 eV below its top. band's_warnings are the program's own codes. estimated_change_at_a_relaxed_volume_eV comes from the pressures and the bulk modulus, and isn't included in any value.", "lab_check": "This missed its check. In 16 cases in Pd–Cu–Si and Fe–Ni–B glasses, changes between guests in the main method's mean activation over the host's own atom were set against those in measured activation energies of diffusion (as tabulated by Faupel et al., Rev. Mod. Phys., 2003). They were off by a mean of 0.92 eV, or 105% of their measured size, and 20 of the 45 over 0.3 eV had the right sign. No barrier, binding, substitution energy or vacancy's energy was checked by itself.", "known_errors": "Sites differ, and one guest's barriers in one host scatter by a median 60% of their mean. A missed path leaves a barrier too high. Twice as many bowed paths from another seed moved 48 barriers by a mean of 0.000 eV (0.0% of their mean size). Going from the one k-point to the mesh moved 1309 barriers of voids and vacancies by a mean of 0.05 eV (5% of their mean size), and a 3×3×3 mesh then moved 16 voids' barriers by a mean of 0.02 eV (1% of their mean size). VASP's r²SCAN, on the same structures, differed from 23 barriers by a mean of 0.005 eV (0.5% of their mean size). The test of a top's order left 13 voids' barriers unchanged, 12 of them in metallic glasses. Three more, in trial cells of nitrides, gave no comparison, as the repeat found a lower start. No larger cell was tried.", "the_host": {"cells": "3 periodic cells with no surface, chosen from four or five for a low energy and no strong Bragg peak, though so small a cell can be partly ordered or demixed. Learned potentials quenched them from the melt (NEP89, under 1 GPa, at about 2 and 8 K/ps). The learned PET-MAD-S 1.6 annealed each briefly and kept whichever of 490 or more local disturbances, swaps of unlike atoms among them, lowered it, and r²SCAN relaxed it to about zero stress. Such a glass can still settle further, and a deposited film can be more porous, less pure or crystalline.", "atoms_in_a_cell": {"Pd": 80, "Si": 20}, "in_r²SCAN_without_spin": {"density_g_cm3": 10.2, "one_cell's_rough_bulk_modulus_GPa": 170, "states_at_the_Fermi_level_per_eV_and_atom": 0.42, "mean_Bader_charges_e": {"Pd": -0.27, "Si": 1.08}}}, "over_the_hops": {"on_Pd_sites": {"substitution_energy_eV": {"count": 4, "mean": {"r²SCAN": 0.59, "PBEsol": 0.82, "RPBE": 0.65}, "r²SCAN's_range": [0.1, 1.22], "r²SCAN's_standard_error": 0.26, "methods'_agreement_beyond_0.05_eV": {"on_each_member's_sign": {"agree": 4, "disagree": 0}, "on_each_pair's_order": {"agree": 6, "disagree": 0}}}, "binding_to_the_vacancy_eV": {"count": 1, "mean": {"r²SCAN": 0.59, "PBEsol": 0.66, "RPBE": 0.56}, "methods'_agreement_beyond_0.05_eV": {"on_each_member's_sign": {"agree": 1, "disagree": 0}}}, "barrier_eV": null, "activation_over_the_host's_own_atom_eV": null}}, "hops": [{"hop": 1, "cell": 1, "between_sites_of": "Pd", "no_barrier": "From both sites the guest relaxed to within 1 Å of one place, so it makes no hop between them.", "no_binding": "The guest's places with and without the vacancy are 1.3 Å apart, so the difference between two sites might count as binding.", "doubts": ["At the start, the guest lies over 1 Å from its place in the hop of the host's own atom."], "substitution_energy_eV": {"r²SCAN": 0.1, "PBEsol": 0.33, "RPBE": 0.16}, "barrier_of_the_host's_own_atom_eV": {"r²SCAN": 0.18, "PBEsol": 0.19, "RPBE": 0.17}, "vacancy's_formation_energy_with_no_guest_eV": {"PBEsol": 1.27, "RPBE": 0.98}, "in_r²SCAN": {"with_no_vacancy": {"distance_from_the_site_Å": 0.0, "neighbours": {"Pd": {"count": 11, "shortest_Å": 2.73, "mean_Å": 2.91}, "Si": {"count": 1, "shortest_Å": 2.88, "mean_Å": 2.88}}, "charge_e": 0.78, "volume_Å³": 7.4, "moment_μB": 0.0}, "at_the_start": {"neighbours": {"Pd": {"count": 8, "shortest_Å": 2.68, "mean_Å": 2.83}, "Si": {"count": 2, "shortest_Å": 2.97, "mean_Å": 3.1}}, "charge_e": 0.79, "volume_Å³": 7.8, "moment_μB": 0.0, "atoms_near": "Pd -0.69 2.42 0.93; Pd 1.37 -1.67 1.67; Pd 0.32 -0.67 -2.70; Pd 0.18 -2.72 -0.65; Pd 1.05 2.09 -1.62; Pd -0.10 0.39 2.86; Pd -1.43 -1.95 1.61; Si -1.36 2.19 -1.48; Pd -2.36 0.08 -1.88; Si 3.12 -0.78 0.14; Si -2.27 -2.24 -0.53; Pd 2.96 0.08 -2.03"}}}, {"hop": 2, "cell": 1, "between_sites_of": "Pd", "no_barrier": "From both sites the guest relaxed to within 1 Å of one place, so it makes no hop between them.", "substitution_energy_eV": {"r²SCAN": 0.25, "PBEsol": 0.47, "RPBE": 0.32}, "binding_to_the_vacancy_eV": {"r²SCAN": 0.59, "PBEsol": 0.66, "RPBE": 0.56}, "barrier_of_the_host's_own_atom_eV": {"r²SCAN": 0.32, "PBEsol": 0.11, "RPBE": 0.32}, "vacancy's_formation_energy_with_no_guest_eV": {"r²SCAN": 1.43, "PBEsol": 1.51, "RPBE": 1.29}, "in_r²SCAN": {"with_no_vacancy": {"distance_from_the_site_Å": 0.1, "neighbours": {"Pd": {"count": 12, "shortest_Å": 2.68, "mean_Å": 2.93}, "Si": {"count": 2, "shortest_Å": 2.86, "mean_Å": 2.92}}, "charge_e": 0.78, "volume_Å³": 7.2, "moment_μB": 0.0}, "at_the_start": {"neighbours": {"Pd": {"count": 12, "shortest_Å": 2.7, "mean_Å": 3.12}, "Si": {"count": 3, "shortest_Å": 2.97, "mean_Å": 3.13}}, "charge_e": 0.81, "volume_Å³": 8.1, "moment_μB": 0.0, "atoms_near": "Pd 0.30 -2.14 1.61; Pd -1.15 2.16 -1.26; Pd 1.59 0.27 2.32; Si 0.18 0.67 -2.89; Pd -2.03 -0.29 -2.18; Pd -1.72 -2.53 -0.36; Pd 1.56 2.64 0.83; Si 0.84 -3.04 -0.53; Si 0.02 2.07 2.45; Pd 0.09 -1.94 -2.57; Pd 1.73 2.10 -1.75; Pd 2.71 -1.81 0.15; Si -3.04 1.25 -0.09; Pd 3.26 0.77 0.04; Pd 2.38 -0.42 -2.36; Pd -1.68 -0.55 2.96"}}}, {"hop": 3, "cell": 2, "between_sites_of": "Pd", "no_barrier": "The guest hardly rests at its start, as its path rises by under 0.05 eV, on the band or in the single points.", "no_binding": "The pair falls from its start with hardly any barrier, so that is no resting place.", "substitution_energy_eV": {"r²SCAN": 0.79, "PBEsol": 1.04, "RPBE": 0.89}, "barrier_of_the_host's_own_atom_eV": {"r²SCAN": 0.32, "PBEsol": 0.37, "RPBE": 0.31}, "vacancy's_formation_energy_with_no_guest_eV": {"r²SCAN": 1.72, "PBEsol": 1.92, "RPBE": 1.55}, "in_r²SCAN": {"with_no_vacancy": {"distance_from_the_site_Å": 0.1, "neighbours": {"Pd": {"count": 10, "shortest_Å": 2.59, "mean_Å": 2.8}, "Si": {"count": 3, "shortest_Å": 2.71, "mean_Å": 2.8}}, "charge_e": 0.77, "volume_Å³": 6.7, "moment_μB": 0.0}, "at_the_start": {"neighbours": {"Pd": {"count": 9, "shortest_Å": 2.57, "mean_Å": 2.83}, "Si": {"count": 3, "shortest_Å": 2.7, "mean_Å": 2.87}}, "charge_e": 0.78, "volume_Å³": 7.1, "moment_μB": 0.0, "atoms_near": "Pd 0.48 0.75 -2.41; Pd -0.09 -1.02 2.47; Si 1.86 -1.66 1.04; Pd -2.08 -0.28 -1.71; Pd 2.18 -1.11 -1.17; Pd -2.49 -0.52 1.04; Si -1.34 1.28 2.21; Pd -1.76 2.29 -0.04; Pd 0.64 2.62 1.19; Si 0.44 2.75 -1.18; Pd 2.57 1.54 -0.67; Pd 2.33 0.47 2.08; Si -1.57 -2.68 1.28"}}}, {"hop": 4, "cell": 3, "between_sites_of": "Pd", "no_barrier": "From both sites the guest relaxed to within 1 Å of one place, so it makes no hop between them.", "no_binding": "The guest's places with and without the vacancy are 2.2 Å apart, so the difference between two sites would count as binding.", "doubts": ["At the start, the guest lies over 1 Å from its place in the hop of the host's own atom."], "substitution_energy_eV": {"r²SCAN": 1.22, "PBEsol": 1.43, "RPBE": 1.25}, "barrier_of_the_host's_own_atom_eV": {"r²SCAN": 0.45, "PBEsol": 0.36, "RPBE": 0.44}, "vacancy's_formation_energy_with_no_guest_eV": {"r²SCAN": 1.2, "PBEsol": 1.44, "RPBE": 1.07}, "in_r²SCAN": {"with_no_vacancy": {"distance_from_the_site_Å": 0.2, "neighbours": {"Pd": {"count": 10, "shortest_Å": 2.74, "mean_Å": 2.91}, "Si": {"count": 3, "shortest_Å": 2.7, "mean_Å": 2.75}}, "charge_e": 0.77, "volume_Å³": 7.0, "moment_μB": 0.0}, "at_the_start": {"neighbours": {"Pd": {"count": 9, "shortest_Å": 2.76, "mean_Å": 2.94}, "Si": {"count": 3, "shortest_Å": 2.88, "mean_Å": 2.97}}, "charge_e": 0.8, "volume_Å³": 7.7, "moment_μB": 0.0, "atoms_near": "Pd 2.66 0.04 -0.72; Pd -2.13 1.12 -1.44; Pd -2.28 -1.58 -0.69; Pd 0.17 1.19 2.61; Si 2.17 1.34 1.35; Pd -2.18 -0.39 1.89; Pd 0.59 -1.54 2.43; Pd 0.55 1.29 -2.59; Si -1.06 -0.71 -2.68; Pd 0.87 -1.92 -2.15; Si -1.20 -2.49 1.32; Si -1.91 2.05 1.72; Pd 2.03 -2.62 0.20"}}}], "run_times": ["r²SCAN relaxations and elastic bands in our DFT code, for a hop into a vacancy, 4 runs (99 atoms): 26 to 36 s each on one H200.", "searches for lower electronic states, and single points in r²SCAN, PBEsol and RPBE, in our DFT code, 4 runs (99 atoms): 2,471 to 2,570 s each on 16 vCPUs (AMD EPYC, Intel Xeon).", "a search for paths on the learned potential PET-MAD-S 1.6, 4 runs (99 atoms): 39 to 635 s each on 4 vCPUs (AMD EPYC).", "r²SCAN relaxations and elastic bands in our DFT code, for a hop into a vacancy, 4 runs (99 atoms): 15 to 35 s each on one H100.", "searches for lower electronic states, and single points in r²SCAN, PBEsol and RPBE, in our DFT code, 9 runs (99 to 100 atoms): 30 to 85 s each on one H100.", "r²SCAN relaxations in our DFT code, of a guest on the host's site, 4 runs (100 atoms): 133 to 351 s each on 8 vCPUs (AMD EPYC, Intel Xeon).", "r²SCAN relaxation of an element's crystal in our DFT code, 2 runs (1 atoms): 8 to 9 s each on 8 vCPUs (AMD EPYC).", "PBEsol relaxation of an element's crystal in our DFT code, 2 runs (1 atoms): 6 to 9 s each on 8 vCPUs (AMD EPYC).", "RPBE relaxation of an element's crystal in our DFT code, 2 runs (1 atoms): 7 to 8 s each on 8 vCPUs (AMD EPYC).", "searches for lower electronic states, and single points in r²SCAN, PBEsol and RPBE, in our DFT code, 2 runs (100 atoms): 31 to 34 s each on one H200."]}